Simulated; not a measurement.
{"formula": "RuZn15", "space_group": "P-6m2", "property": "orbital make-up of the electronic states", "method": {"name": "r²SCAN, with Löwdin's projections of the states", "program": "our DFT code", "known_error": "In our tests on 61 crystals, our DFT code and VASP agreed within 0.05 eV on a centre and 1 point on a share nine times in ten, but another choice of orbitals often changes a share by 10 to 60% of itself, and typically moves a centre by 0.1 eV, or by 0.3 for an early metal's d and 0.7 for a metal's p."}, "notes": ["Our DFT code projects the states on free atoms' orbitals, made orthogonal by Löwdin's method, and our own script averages over energy, so counts and shares are approximate.", "A shell's centre is the mean energy of the middle 80% of its filled states, over all its element's atoms, and its marks are the means around their 10% and 90% points. Its count includes its share of the bonds, so a formally empty shell has one too.", "In our tests against measurement (in arXiv:1505.05245 and arXiv:2007.11150), r²SCAN put the d states of Zn and Cd 1.6 to 3.2 eV too high.", "Energies are from the Fermi level, and states are counted down to −12 eV, or −17 for Zn 3d. A shell may have gaps between its marks, so its centre is a mean and needn't be a level. Weight in a distant band can pull a mark far out, and the centre too.", "Densities of states are of both spins, and are converged to about 5%, except beside narrow peaks and in dips. Those at the Fermi level are averaged over about 0.1 eV, so beside a steep edge they take in its tail."], "caution": "Some of these results are doubtful; see the notes after them.", "structure": {"cell": {"a": 5.462, "c": 8.61}, "sites": [["Ru", "1a", 0, 0, 0], ["Zn", "1b", 0, 0, 0.5], ["Zn", "2h", "1/3", "2/3", 0.257], ["Zn", "3j", 0.4973, 0.5027, 0], ["Zn", "3k", 0.5013, 0.4987, 0.5], ["Zn", "6n", 0.8344, 0.1656, 0.2469]], "relaxed_in": "r²SCAN", "starting_structure": "a calculated one from the Alexandria database"}, "values": {"filled_shells": {"Ru 4d": {"electrons_per_atom": 8.1, "centre_eV": -1.98, "lower_mark_eV": -4.8, "upper_mark_eV": -0.5}, "Zn 3d": {"electrons_per_atom": 10.0, "centre_eV": -7.92, "lower_mark_eV": -8.7, "upper_mark_eV": -7.3}}, "states_at_the_fermi_level_per_eV_per_atom": 0.28, "mean_states_per_eV_per_atom_in_ranges_from_the_fermi_level": {"−1.5 to 0 eV": 0.31, "−0.3 to 0 eV": 0.32, "0 to 0.3 eV": 0.28, "0 to 1.5 eV": 0.22}, "shares_at_the_fermi_level_percent": {"Ru 4d": 24, "Zn 3d": 3, "the rest": 73}, "states_at_the_fermi_level_per_eV_per_atom_of_its_element": {"Ru 4d": 1.09, "Zn 3d": 0.008}}, "ground_state": {"method": "r²SCAN", "program": "our DFT code", "energy_above_hull_meV_per_atom": 38, "magnetic_order": "none"}, "notes_on_the_results": {"notes": ["Within 1.5 eV of the Fermi level the density of states, per eV and atom and averaged over about 0.1 eV, is highest (0.41) at −0.80 eV. It stays above half of that from −1.13 to +0.38 eV. Within 1.5 eV of the Fermi level it is lowest (0.17) at −1.30 eV.", "The rest of the states lies in shells that aren't named, such as most elements' outer s, or in no orbital, as between the atoms. At the Fermi level it is so large that the named shells are a poor description. Most metals' empty p shells aren't projected on, so their neighbours' counts and shares take in part of that weight."]}, "run_times": {"this_property": ["Our DFT code, r²SCAN single point with density of states (16 atoms, 256 k-points, 1,568-point k-mesh for the density of states): 36 s on 16 vCPUs (AMD EPYC)."]}}